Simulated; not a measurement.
{"formula": "Y6Co2Ge", "space_group": "Immm", "property": "Bader charges", "method": {"name": "r²SCAN, with Bader's analysis of the density", "program": "our DFT code", "known_error": "In our tests on over 100 crystals, our DFT code's and VASP's mean charges of an element differed by 0.01 e in the median, and by about 0.3 e at most, in perchlorates, where our DFT code's match a calculation with all the electrons."}, "notes": ["Sites are numbered by element in the order of the structure's list, and are given only where an element's atoms differ by 0.05 e or more.", "A Bader charge is not an oxidation state: in a salt it's usually smaller, and in an alloy it also counts how the atoms share the space.", "Our own script averages the atoms' charges, and gives any maximum of the density on a bond between two like atoms of a non-metal or metalloid to those atoms.", "Electrons between the atoms, as in an electride, count as an atom's unless the density has a maximum there.", "The remaining notes are on the crystal's structure and ground state.", "r²SCAN puts the magnetic metals Cr, Fe and Co too low in energy beside many of their compounds, so one that has been made can seem unstable, most of all where that element is among its competing phases.", "r²SCAN can give a metal moments that are too large, or that the real one lacks, and can choose the wrong order."], "values": {"mean_charges_e": {"Y": 1.11, "Co": -2.15, "Ge": -2.35}, "charges_of_unlike_sites_e": {"Y1": 0.92, "Y2": 1.19, "Y3": 1.21, "Ge1": -2.39, "Ge2": -2.31}, "mean_basin_volumes_Å3": {"Y": 21.2, "Co": 27.7, "Ge": 39.1}}, "structure": {"cell": {"a": 9.344, "b": 9.636, "c": 9.848}, "sites": [["Y", "8l", 0, 0.3068, 0.2422], ["Y", "8m", 0.1823, 0, 0.1725], ["Y", "8n", 0.2771, 0.3227, 0], ["Co", "4g", 0, 0.1691, 0], ["Co", "4i", 0, 0, 0.3885], ["Ge", "2b", 0, 0.5, 0.5], ["Ge", "2d", 0.5, 0, 0.5]], "relaxed_in": "r²SCAN", "starting_structure": "a calculated one from the Alexandria database"}, "ground_state": {"method": "r²SCAN", "program": "our DFT code", "energy_above_hull_meV_per_atom": 61, "magnetic_order": "antiferromagnetic"}, "run_times": {"this_property": ["Our DFT code, r²SCAN single point with Bader charges (36 atoms, 108 k-points, spin-polarised): 3.3 min on 16 vCPUs (AMD EPYC)."]}}